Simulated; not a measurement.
{"formula": "Li2MgPd2ZnGa2", "space_group": "P-4m2", "property": "Bader charges", "method": {"name": "r²SCAN, with Bader's analysis of the density", "program": "our DFT code", "known_error": "In our tests on over 100 crystals, our DFT code's and VASP's mean charges of an element differed by 0.01 e in the median, and by about 0.3 e at most, in perchlorates, where our DFT code's match a calculation with all the electrons."}, "notes": ["Sites are numbered by element in the order of the structure's list, and are given only where an element's atoms differ by 0.05 e or more.", "A Bader charge is not an oxidation state: in a salt it's usually smaller, and in an alloy it also counts how the atoms share the space.", "Our own script averages the atoms' charges, and gives any maximum of the density on a bond between two like atoms of a non-metal or metalloid to those atoms.", "Electrons between the atoms, as in an electride, count as an atom's unless the density has a maximum there."], "values": {"mean_charges_e": {"Li": 0.84, "Mg": 1.54, "Pd": -1.44, "Zn": 0.12, "Ga": -0.23}, "charges_of_unlike_sites_e": {"Ga1": -0.32, "Ga2": -0.15}, "mean_basin_volumes_Å3": {"Li": 3.3, "Mg": 6.1, "Pd": 24.6, "Zn": 15.1, "Ga": 19.3}}, "structure": {"cell": {"a": 4.322, "c": 6.184}, "sites": [["Li", "2g", 0, 0.5, 0.2658], ["Mg", "1a", 0, 0, 0], ["Pd", "2g", 0, 0.5, 0.7418], ["Zn", "1c", 0.5, 0.5, 0.5], ["Ga", "1b", 0.5, 0.5, 0], ["Ga", "1d", 0, 0, 0.5]], "relaxed_in": "r²SCAN", "starting_structure": "a calculated one from the Open Quantum Materials Database"}, "ground_state": {"method": "r²SCAN", "program": "our DFT code", "energy_above_hull_meV_per_atom": 7, "magnetic_order": "none"}, "run_times": {"this_property": ["Our DFT code, r²SCAN single point with Bader charges (8 atoms, 720 k-points): 25 s on 4 vCPUs (Intel Xeon)."]}}